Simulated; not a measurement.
{"formula": "DyIBr2", "space_group": "C2/m", "property": "orbital make-up of the electronic states", "method": {"name": "r²SCAN+rVV10, with Löwdin's projections of the states", "program": "our DFT code", "known_error": "In our tests on 61 crystals, our DFT code and VASP agreed within 0.05 eV on a centre and 1 point on a share nine times in ten, but another choice of orbitals often changes a share by 10 to 60% of itself, and typically moves a centre by 0.1 eV, or by 0.3 for an early metal's d and 0.7 for a metal's p."}, "notes": ["Our DFT code projects the states on free atoms' orbitals, made orthogonal by Löwdin's method, and our own script averages over energy, so counts and shares are approximate.", "A shell's centre is the mean energy of the middle 80% of its filled states, over all its element's atoms, and its marks are the means around their 10% and 90% points. Its count includes its share of the bonds, so a formally empty shell has one too.", "Energies are from the valence-band top, and states are counted down to −17 eV. A shell may have gaps between its marks, so its centre is a mean and needn't be a level. Weight in a distant band can pull a mark far out, and the centre too.", "The shares of the highest filled and the lowest empty state are means over any states that are degenerate with them. Those within 0.3 eV can differ, since a flatter band nearby can outweigh that state.", "The rest of the states lies in shells that aren't named, such as most elements' outer s, or in no orbital, as between the atoms. Most metals' empty p shells aren't projected on, so their neighbours' counts and shares take in part of that weight.", "The d shell of Dy is wide enough to take in part of the neighbours' states, so its weight in the filled states can be too high.", "These states are calculated without spin–orbit coupling, which would split Br 4p and I 5p.", "The remaining notes are on the crystal's structure and ground state.", "Dy is calculated as trivalent, with its 4f electrons held in the core, so their moment and levels are left out. Its PAW file is pslibrary's, regenerated with an added f projector that was set by agreement with VASP.", "The gap in r²SCAN+rVV10 is usually too narrow, but the 4f levels that are left out, above all Pr's and Tb's, can really lie inside a wide gap, and make the real one narrower still.", "With spin–orbit coupling a gap in r²SCAN+rVV10 is usually too narrow, so it needn't be nearer the real one than the gap without.", "The ground state's values with spin–orbit coupling are our DFT code's without it, plus the changes that VASP finds in r²SCAN, since our DFT code can't add it with our PAW files that hold 4f electrons in the core."], "caution": "The crystal's structure or ground state is in some doubt; see the notes after the results.", "values": {"filled_shells": {"Dy 5d": {"electrons_per_atom": 1.8, "centre_eV": null, "lower_mark_eV": null, "upper_mark_eV": -0.8}, "I 5p": {"electrons_per_atom": 5.3, "centre_eV": -0.88, "lower_mark_eV": -2.2, "upper_mark_eV": -0.2}, "Br 4p": {"electrons_per_atom": 5.3, "centre_eV": -1.8, "lower_mark_eV": -2.8, "upper_mark_eV": -0.7}}, "shares_within_0.3_eV_of_the_valence_band_top_percent": {"I 5p": 75, "Br 4p": 20, "Dy 5d": 3, "the rest": 1}, "shares_within_0.3_eV_of_the_conduction_band_bottom_percent": {"Dy 5d": 82, "Br 4p": 8, "I 5p": 5, "the rest": 6}, "shares_of_the_highest_filled_state_percent": {"I 5p": 73, "Br 4p": 24, "Dy 5d": 2, "the rest": 2}, "shares_of_the_lowest_empty_state_percent": {"Dy 5d": 81, "Br 4p": 6, "I 5p": 6, "the rest": 7}}, "structure": {"cell": {"a": 7.051, "b": 12.823, "c": 6.865, "beta": 106.65}, "sites": [["Dy", "4g", 0, 0.1687, 0], ["I", "4i", 0.2358, 0, 0.2688], ["Br", "8j", 0.2566, 0.1807, 0.7582]], "relaxed_in": "r²SCAN+rVV10", "starting_structure": "a calculated one, made by putting other elements into a structure from the Materials Project or the Crystallography Open Database and relaxing it with the learned potential PET-OMat"}, "ground_state": {"method": "r²SCAN+rVV10", "program": "our DFT code", "energy_above_hull_meV_per_atom": 4, "magnetic_order_without_4f_moments": "none"}, "notes_on_the_results": {"notes": ["Part of Dy 5d lies far down, among the s bands, which pull its lower mark down to −12.0 eV, and can pull its centre too, which comes out at −2.80 eV, so neither is given as a value.", "The remaining notes are on the crystal's structure and ground state.", "The ground state's band edges weren't searched for again with spin–orbit coupling, so its gap with that may be too wide."]}, "run_times": {"this_property": ["Our DFT code, r²SCAN+rVV10 single point with density of states (8 atoms, 100 k-points, 900-point k-mesh for the density of states): 48 s on 16 vCPUs (Intel Xeon)."]}}